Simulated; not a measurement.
{"formula": "Ce2TaIr4Si3", "space_group": "P-4m2", "property": "electric field gradients and quadrupole couplings", "method": {"name": "r²SCAN", "program": "dft", "known_error": "These runs use the DFT code's usual PAW data, as the ground state did."}, "notes": ["The gradients are for atoms at rest. Vzz is the tensor's principal value of largest size. A coupling is the size of eQVzz/h, for the isotope's tabulated quadrupole moment Q (Stone, IAEA, INDC(NDS)-0833, 2021). A site's number counts its element's sites in the structure's order.", "Spin–orbit coupling is left out, which can move the gradients at and beside Ce, Ta and Ir. In our tests it moved some heavy elements' by next to nothing, and Bi's in Bi₂Se₃ by over half.", "The gradients are those of the magnetic state, whose order, uneven filling of the orbitals or slight distortion can give a site a gradient or an asymmetry that the structure's symmetry forbids. Where it makes a site's atoms differ, the largest is given. An NQR line leaves out the hyperfine field of that order, which would split it.", "The remaining notes are on the crystal's structure and ground state.", "r²SCAN leaves the 4f electron of trivalent Ce at the Fermi level, which can make an insulator a metal. A partly filled 4f shell has several states in r²SCAN, and a calculation can end in one that is up to 0.1 eV per atom above the lowest.", "r²SCAN can give a metal moments that are too large, or that the real one lacks, and can choose the wrong order."], "caution": "Some of these results are doubtful; see the notes after them.", "structure": {"cell": {"a": 4.151, "c": 10.288}, "sites": [["Ce", "2g", 0, 0.5, 0.2573], ["Ta", "1a", 0, 0, 0], ["Ir", "1c", 0.5, 0.5, 0.5], ["Ir", "1d", 0, 0, 0.5], ["Ir", "2g", 0, 0.5, 0.8589], ["Si", "1b", 0.5, 0.5, 0], ["Si", "2g", 0, 0.5, 0.6246]], "relaxed_in": "r²SCAN", "starting_structure": "a calculated one from the Alexandria database"}, "values": {"sites": {"Ce": {"Vzz_1e21_V_per_m2": null}, "Ta": {"Vzz_1e21_V_per_m2": 12.6, "asymmetry": 0.0, "isotope": "181Ta", "quadrupole_coupling_size_MHz": 967, "highest_NQR_line_MHz": 207}, "Ir1": {"Vzz_1e21_V_per_m2": 7.47, "asymmetry": 0.0, "Vzz_axis": "along c", "isotope": "191Ir", "quadrupole_coupling_size_MHz": 147, "highest_NQR_line_MHz": 73.7}, "Ir2": {"Vzz_1e21_V_per_m2": 2.1, "asymmetry": 0.0, "Vzz_axis": "along c", "isotope": "191Ir", "quadrupole_coupling_size_MHz": 41.5, "highest_NQR_line_MHz": 20.7}, "Ir3": {"Vzz_1e21_V_per_m2": 30.0, "asymmetry": 0.28, "Vzz_axis": "at right angles to c", "isotope": "191Ir", "quadrupole_coupling_size_MHz": 591, "highest_NQR_line_MHz": 299}, "Si1": {"Vzz_1e21_V_per_m2": 0.07, "asymmetry": 0.0}, "Si2": {"Vzz_1e21_V_per_m2": -2.15, "asymmetry": 0.03}}}, "ground_state": {"method": "r²SCAN", "program": "dft", "energy_above_hull_meV_per_atom": 0, "magnetic_order": "antiferromagnetic", "kind_of_order_is_decided_in_this_method": false}, "notes_on_the_results": {"notes": ["In 10²¹ V/m², Vzz comes out as +10.3 (asymmetry 0.07) at Ce. That isn't given as a value, since the f shell may be partly filled, and this calculation can't be relied on for which of its orbitals are filled.", "By Löwdin's projections in the DFT code, Ir1's d orbitals hold 8.06 electrons, and dxy + dx²−y² − (dxz + dyz)/2 − dz² is −0.19, with z along the axis of Vzz; Ir2's d orbitals hold 8.05 electrons, and dxy + dx²−y² − (dxz + dyz)/2 − dz² is −0.17, with z along the axis of Vzz; Ir3's d orbitals hold 7.98 electrons, and dxy + dx²−y² − (dxz + dyz)/2 − dz² is +0.05, with z along the axis of Vzz. These counts move charge from anions to cations, so they compare only between sites with like neighbours, and to about 0.03 electron. A positive imbalance makes Vzz more positive, but uneven p orbitals, which aren't counted, often outweigh it.", "The gradient at Ir1, Ir2 and Ir3 is less sure than the known error says.", "At Ta, Si1 and Si2, a coarser mesh of k-points may change the gradient by up to a quarter, or by 0.04 × 10²¹ V/m² where it is small.", "The remaining notes are on the crystal's structure and ground state.", "The magnetic order is undecided, since the lowest states are too close to rank with confidence."]}, "run_times": {"this_property": ["r²SCAN single point with electric field gradients (20 atoms, 512 k-points, spin-polarised): 2.5 min on 16 vCPUs (Intel Xeon).", "r²SCAN single point with electric field gradients on a coarser k-mesh as a check (20 atoms, 288 k-points, spin-polarised): 12 min on 4 vCPUs (Intel Xeon).", "r²SCAN single point (20 atoms, 288 k-points, spin-polarised): 1.8 min on 16 vCPUs (AMD EPYC).", "Together these used 1.9 vCPU-hours."]}}